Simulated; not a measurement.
{"formula": "C11H13NO3S", "space_group": "P-1", "property": "electric field gradients and quadrupole couplings", "method": {"name": "r²SCAN+rVV10", "program": "dft", "known_error": "In our tests on 74 crystals, 83 quadrupole couplings of various elements lay typically 10% from the measured ones, and within 25% four times in five, though small ones can be far off."}, "notes": ["The gradients are for atoms at rest. Vzz is the tensor's principal value of largest size. A coupling is the size of eQVzz/h, for the isotope's tabulated quadrupole moment Q (Stone, IAEA, INDC(NDS)-0833, 2021). A site's number counts its element's sites in the structure's order.", "Our tests had no ²H, and no ¹⁴N in a molecule. Where water or a CH₃, NH₃ or NH₄ group turns, a measured coupling is an average, and can be far smaller.", "The remaining notes are on the crystal's structure and ground state.", "In a crystal of molecules, the gap in r²SCAN+rVV10 was typically 35 to 45% narrower than by G₀W₀ in our tests."], "caution": "The crystal's structure or ground state is in some doubt; see the notes after the results.", "values": {"sites": {"C1": {"Vzz_1e21_V_per_m2": 3.81, "asymmetry": 0.14}, "C2": {"Vzz_1e21_V_per_m2": 0.73, "asymmetry": 0.61}, "C3": {"Vzz_1e21_V_per_m2": 3.16, "asymmetry": 0.77}, "C4": {"Vzz_1e21_V_per_m2": -2.31, "asymmetry": 0.08}, "C5": {"Vzz_1e21_V_per_m2": 3.27, "asymmetry": 0.39}, "C6": {"Vzz_1e21_V_per_m2": 2.14, "asymmetry": 0.49}, "C7": {"Vzz_1e21_V_per_m2": -0.51, "asymmetry": 0.73}, "C8": {"Vzz_1e21_V_per_m2": 3.48, "asymmetry": 0.1}, "C9": {"Vzz_1e21_V_per_m2": 3.26, "asymmetry": 0.15}, "C10": {"Vzz_1e21_V_per_m2": 3.41, "asymmetry": 0.05}, "C11": {"Vzz_1e21_V_per_m2": 0.45, "asymmetry": 0.2}, "H1": {"Vzz_1e21_V_per_m2": 2.65, "asymmetry": 0.07, "isotope": "2H", "quadrupole_coupling_size_MHz": 0.183, "highest_NQR_line_MHz": 0.141}, "H2": {"Vzz_1e21_V_per_m2": 2.71, "asymmetry": 0.03, "isotope": "2H", "quadrupole_coupling_size_MHz": 0.187, "highest_NQR_line_MHz": 0.142}, "H3": {"Vzz_1e21_V_per_m2": 2.68, "asymmetry": 0.07, "isotope": "2H", "quadrupole_coupling_size_MHz": 0.185, "highest_NQR_line_MHz": 0.142}, "H4": {"Vzz_1e21_V_per_m2": 2.72, "asymmetry": 0.03, "isotope": "2H", "quadrupole_coupling_size_MHz": 0.188, "highest_NQR_line_MHz": 0.143}, "H5": {"Vzz_1e21_V_per_m2": 2.72, "asymmetry": 0.06, "isotope": "2H", "quadrupole_coupling_size_MHz": 0.188, "highest_NQR_line_MHz": 0.144}, "H6": {"Vzz_1e21_V_per_m2": 2.66, "asymmetry": 0.03, "isotope": "2H", "quadrupole_coupling_size_MHz": 0.184, "highest_NQR_line_MHz": 0.139}, "H7": {"Vzz_1e21_V_per_m2": 2.84, "asymmetry": 0.03, "isotope": "2H", "quadrupole_coupling_size_MHz": 0.196, "highest_NQR_line_MHz": 0.149}, "H8": {"Vzz_1e21_V_per_m2": 2.86, "asymmetry": 0.05, "isotope": "2H", "quadrupole_coupling_size_MHz": 0.198, "highest_NQR_line_MHz": 0.151}, "H9": {"Vzz_1e21_V_per_m2": 2.87, "asymmetry": 0.05, "isotope": "2H", "quadrupole_coupling_size_MHz": 0.199, "highest_NQR_line_MHz": 0.151}, "H10": {"Vzz_1e21_V_per_m2": 2.71, "asymmetry": 0.02, "isotope": "2H", "quadrupole_coupling_size_MHz": 0.187, "highest_NQR_line_MHz": 0.141}, "H11": {"Vzz_1e21_V_per_m2": 2.87, "asymmetry": 0.05, "isotope": "2H", "quadrupole_coupling_size_MHz": 0.198, "highest_NQR_line_MHz": 0.152}, "H12": {"Vzz_1e21_V_per_m2": 2.82, "asymmetry": 0.02, "isotope": "2H", "quadrupole_coupling_size_MHz": 0.195, "highest_NQR_line_MHz": 0.147}, "H13": {"Vzz_1e21_V_per_m2": 2.86, "asymmetry": 0.02, "isotope": "2H", "quadrupole_coupling_size_MHz": 0.198, "highest_NQR_line_MHz": 0.149}, "O1": {"Vzz_1e21_V_per_m2": 11.9, "asymmetry": 0.16, "isotope": "17O", "quadrupole_coupling_size_MHz": 7.36, "highest_NQR_line_MHz": 2.2}, "O2": {"Vzz_1e21_V_per_m2": 11.8, "asymmetry": 0.12, "isotope": "17O", "quadrupole_coupling_size_MHz": 7.33, "highest_NQR_line_MHz": 2.19}, "O3": {"Vzz_1e21_V_per_m2": -14.8, "asymmetry": 0.1, "isotope": "17O", "quadrupole_coupling_size_MHz": 9.14, "highest_NQR_line_MHz": 2.74}, "N": {"Vzz_1e21_V_per_m2": -9.18, "asymmetry": 0.19, "Vzz_axis": "at 87° to its shortest bond (to C)", "isotope": "14N", "quadrupole_coupling_size_MHz": 4.54, "highest_NQR_line_MHz": 3.62}, "S": {"Vzz_1e21_V_per_m2": 5.81, "asymmetry": 0.12, "isotope": "33S", "quadrupole_coupling_size_MHz": 9.75, "highest_NQR_line_MHz": 4.89}}}, "structure": {"cell": {"a": 7.005, "b": 7.21, "c": 11.38, "alpha": 104.1, "beta": 91.38, "gamma": 108.45}, "sites": [["C", "2i", -0.0087, 0.3026, 0.1479], ["C", "2i", 0.1265, 0.2922, 0.0455], ["C", "2i", 0.1678, 0.4246, 0.3596], ["C", "2i", 0.1914, 0.7736, 0.4314], ["C", "2i", 0.2387, 0.9622, 0.5133], ["C", "2i", 0.2345, 0.6129, 0.4599], ["C", "2i", 0.3165, 0.2474, 0.0783], ["C", "2i", 0.3354, -0.0135, 0.6273], ["C", "2i", 0.3314, 0.6389, 0.5733], ["C", "2i", 0.3828, 0.8284, 0.6565], ["C", "2i", 0.4349, 0.2146, 0.9693], ["H", "2i", 0.0518, 0.8383, 0.824], ["H", "2i", 0.0356, 0.1735, 0.9666], ["H", "2i", 0.1469, 0.6723, 0.8803], ["H", "2i", 0.1679, 0.4337, 0.0176], ["H", "2i", 0.2057, 0.086, 0.4891], ["H", "2i", 0.2736, 0.1132, 0.1138], ["H", "2i", 0.3442, 0.084, 0.8965], ["H", "2i", 0.3751, 0.132, 0.694], ["H", "2i", 0.3647, 0.5137, 0.5952], ["H", "2i", 0.4129, 0.3729, 0.1528], ["H", "2i", 0.4636, 0.8548, 0.7446], ["H", "2i", 0.4766, 0.3452, 0.9311], ["H", "2i", 0.4264, 0.8134, 1.0077], ["O", "2i", 0.128, 0.3124, 0.731], ["O", "2i", 0.2118, 0.7997, 0.203], ["O", "2i", 0.177, 0.26, 0.3623], ["N", "2i", 0.0895, 0.4619, 0.2586], ["S", "2i", 0.0805, 0.6984, 0.2796]], "relaxed_in": "r²SCAN+rVV10", "starting_structure": "a measured one from the Crystallography Open Database"}, "ground_state": {"method": "r²SCAN+rVV10", "program": "dft", "energy_above_hull_meV_per_atom": 198, "magnetic_order": "none"}, "notes_on_the_results": {"notes": ["By Löwdin's projections, N's p orbital along the axis of Vzz holds 1.64 electrons, and the two across it 1.22 each on average. These counts move charge from anions to cations, so they compare only between sites with like neighbours, and to about 0.03 electron. In our tests such counts followed large changes of a gradient, but not always those of about 10%.", "The remaining notes are on the crystal's structure and ground state.", "The crystal's relaxation moved far from the starting structure.", "Its volume ends 10% smaller and its cell's b ends 7% shorter than in the measured structure from which it began. The calculation leaves out thermal and zero-point expansion."]}, "run_times": {"this_property": ["r²SCAN+rVV10 single point with electric field gradients (58 atoms, 90 k-points): 20 s on 16 vCPUs (Intel Xeon).", "r²SCAN+rVV10 single point (58 atoms, 90 k-points): 55 s on 16 vCPUs (Intel Xeon).", "Together these used 20 vCPU-minutes."]}}